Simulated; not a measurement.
{"material": "ZnO with Ca on 50% of the cation sites, stress-free", "series": ["ZnO with 24 X on cation sites, in a cell of 48 formula units, stress-free: the element X changes", "ZnO with n Ca on cation sites, in a cell of 48 formula units, stress-free: the number n changes"], "method": "Plane-wave PAW DFT in our DFT code, with static nuclei, in a neutral periodic cell of 48 formula units, Zn24Ca24O48. Structures were searched with the learned potential PET-MAD, which also proposed the steps, and relaxed on r²SCAN+rVV10's forces at the k-point (¼, ¼, ¼). Values in r²SCAN, PBEsol and LDA are each relaxed again in that functional, on its own lattice, and HSE06's are single points on the r²SCAN+rVV10 structures. Energies, gaps and charges are taken on four k-points that include Γ, after a search for lower electronic states, which also tries spin in the main method, and in the others if the gap is narrow. A gap is between the last filled and the first empty level there, a defect's included. The smooth cutoff is centred at 570 eV, or 510 eV in HSE06. The cell's size and c/a are free, and it keeps its hexagonal shape. The cations are in one fixed quasi-random arrangement. Coordinations are Hoppe's effective ones, with their weighted bond lengths. The dopants' and vacancies' sites aren't searched again in the reversed state, so it can differ in energy. Uniform reversal is a climbing elastic band on which the columns of atoms along c are held in step. The atoms are otherwise free. A barrier is its top over the starting state. That top wasn't tested for a second unstable direction, so a lower way may lie beside it. The polarisation is half the charge that a reversal moves along c, by Berry phases. Those phases, and the images' and the reversed state's energies, are at (¼, ¼, ¼). The steepest slope is the field along c at which the band's own path would run downhill throughout. Nothing is relaxed in a field, so it only estimates the intrinsic coercive field. Real films switch by nuclei and moving walls, at lower fields. The free path holds no atoms, and its barrier depends on the cell's size. It was searched with PET-MAD, on which its way between the saddles rests. The other methods have only the saddle that is highest in the main one.", "known_errors": ["The checks against measurements give mean differences, for r²SCAN+rVV10 unless another method is named. Our marks were set beforehand. A value's is in brackets, and changes between compositions or stresses have to be within 50% of their size, with 80% going the right way.", "The polarisation, against the remanent one of AlScN, AlBN, AlYN, AlGdN, GaScN and ZnMgO films: 7% off on 15 values (mark 10%); the changes are 37% off; 6 of 6 go the right way. This met our marks.", "The steepest slope of a uniform reversal's energy against its polarisation, in stress-free cells, against alloy films' coercive fields: 4.0 times as large on 9 values (mark 50%). This missed our marks. In clamped AlScN it's 6 times. Films switch by nuclei and moving walls.", "That slope's relative changes, against those of coercive fields: the changes are 39% off; 12 of 14 go the right way. This met our marks.", "Barriers have no measured values. Other dopants weren't checked, nor the effects of vacancies.", "VASP's r²SCAN+rVV10 differs by 1% on 6 barriers (of 228 meV per formula unit on average).", "In undoped crystals, on 24 barriers (of 409 meV per formula unit on average), the differences from the RPA are 3% for r²SCAN+rVV10, 4% for r²SCAN, 8% for PBEsol, 4% for LDA and 2% for HSE06.", "The free path is searched twice, the second time harder, and the lower sound one is kept. ", "Our DFT code warns that the Berry phases' mesh is coarse, but 2×2×4 k-points changed 7 polarisations by 0.2% at most.", "Another quasi-random arrangement of the dopants changed 12 uniform barriers by 4% on average, and 19 meV per formula unit at most."], "doubts": ["Some of these results are doubtful; see the notes after them."], "starting_state": {"r²SCAN+rVV10": {"a_A": 3.605, "c_A": 4.944, "c_over_a": 1.371, "mean_u": 0.437, "least_and_most_buckling_of_a_column_A": [0.05, 0.49], "volume_per_cation_site_A3": 27.82, "by_element": {"Zn": {"coordination": 3.9, "bond_A": 1.993, "bader_charge_e": 1.25}, "Ca": {"coordination": 4.5, "bond_A": 2.26, "bader_charge_e": 1.53}, "O": {"coordination": 3.7, "bond_A": 2.091, "bader_charge_e": -1.39}}}, "gap_eV": {"r²SCAN+rVV10": 2.38, "HSE06": 3.56}}, "uniform_reversal": {"by the layered hexagonal structure": {"motion": "Each buckled layer flattens, and buckles the other way.", "barrier_meV_per_formula_unit": {"r²SCAN+rVV10": 20.2, "LDA": 19.8, "HSE06": 30.9}, "polarisation_uC_per_cm2": {"r²SCAN+rVV10": 34.7, "LDA": 36.0}, "steepest_slope_as_a_field_there_and_back_MV_per_cm": {"r²SCAN+rVV10": [5.3, 4.4], "LDA": [5.1, 4.2]}, "reversed_state's_energy_meV_per_formula_unit": {"r²SCAN+rVV10": 1.7, "LDA": 2.3}, "r²SCAN+rVV10": {"anions'_mean_travel_against_the_cations_A": 0.559, "effective_charge_of_an_anion_over_that_travel_e": -2.16, "images": {"charge_switched_uC_per_cm2": [0.0, 1.6, 3.5, 7.6, 13.6, 22.7, 34.0, 44.3, 53.7, 60.4, 65.4, 67.7, 69.4], "energy_meV_per_formula_unit": [0.0, 0.8, 1.8, 5.4, 10.8, 17.1, 20.2, 17.4, 11.4, 6.2, 3.1, 2.4, 1.7], "largest_force_left_eV_per_A": 0.05}}, "top": {"r²SCAN+rVV10": {"a_A": 3.668, "c_A": 4.681, "c_over_a": 1.276, "mean_u": 0.4931, "least_and_most_buckling_of_a_column_A": [0.0, 0.25], "volume_per_cation_site_A3": 27.28, "by_element": {"Zn": {"coordination": 3.9, "bond_A": 2.025, "bader_charge_e": 1.26}, "Ca": {"coordination": 4.8, "bond_A": 2.267, "bader_charge_e": 1.52}, "O": {"coordination": 4.0, "bond_A": 2.128, "bader_charge_e": -1.39}}}, "gap_eV": {"r²SCAN+rVV10": 2.29, "HSE06": 3.45}}}}, "lowest_free_path_found": {"search": "PET-MAD relaxed 10 paths, towards 1 reversed state. The one that was kept, by its r²SCAN+rVV10 top, began as the route by the layered hexagonal structure, taken as a moving front. It has 4 high summits in PET-MAD, of which r²SCAN+rVV10 refined 2.", "barrier_meV_per_formula_unit": {"r²SCAN+rVV10": 11.5, "r²SCAN": 13.0, "PBEsol": 12.9, "LDA": 12.1, "HSE06": 15.9}, "r²SCAN+rVV10": {"barrier_eV_per_cell": 0.55, "barrier_over_the_lowest_uniform_one": 0.57, "columns_at_the_top": {"under a fifth of the way": 7, "on their way": 16, "over four fifths of the way": 1}}, "top": {"r²SCAN+rVV10": {"a_A": 3.651, "c_A": 4.793, "c_over_a": 1.313, "mean_u": 0.4749, "least_and_most_buckling_of_a_column_A": [-0.32, 0.35], "volume_per_cation_site_A3": 27.66, "by_element": {"Zn": {"coordination": 3.8, "bond_A": 1.999, "bader_charge_e": 1.25}, "Ca": {"coordination": 4.7, "bond_A": 2.272, "bader_charge_e": 1.53}, "O": {"coordination": 3.8, "bond_A": 2.104, "bader_charge_e": -1.39}}}, "gap_eV": {"r²SCAN+rVV10": 2.29, "HSE06": 3.47}}}, "changes": {"from": "ZnO, stress-free", "the barrier to uniform reversal by the layered hexagonal structure, in meV per formula unit": {"r²SCAN+rVV10": -87.4, "LDA": -104.6, "HSE06": -100.3, "methods_agree_on_the_sign": "yes among these, but there is no value in r²SCAN and PBEsol"}, "the barrier on the lowest free path found, in meV per formula unit": {"r²SCAN+rVV10": -55.4, "r²SCAN": -48.9, "PBEsol": -46.9, "LDA": -55.1, "HSE06": -39.8, "methods_agree_on_the_sign": "yes"}, "the polarisation that reverses by the layered hexagonal structure, in μC/cm²": {"r²SCAN+rVV10": -50.7, "LDA": -52.3, "methods_agree_on_the_sign": "yes among these, but there is no value in r²SCAN and PBEsol"}}, "r²SCAN+rVV10_structure_at_the_top_by_the_layered_hexagonal_structure": {"cell_A": [[11.005, 0.0, 0.0], [0.0, 12.707, 0.0], [0.0, 0.0, 9.363]], "fractional_positions": {"Zn": "0.9971 0.0113 0.9804; 0.1575 0.2417 0.9816; 0.9983 0.0107 0.4859; 0.1544 0.2496 0.4875; 0.9893 0.1756 0.7275; 0.1478 0.4084 0.7293; 0.9956 0.6653 0.2340; 0.9885 0.4955 0.4903; 0.9913 0.6576 0.7313; 0.3427 0.1864 0.2431; 0.5012 0.4164 0.2423; 0.5156 0.2564 0.4912; 0.5089 0.9192 0.2369; 0.5084 0.9566 0.7346; 0.8352 0.2500 0.9869; 0.6753 0.0024 0.4969; 0.8346 0.2514 0.4856; 0.6794 0.1737 0.7322; 0.8362 0.4105 0.7279; 0.6717 0.4974 0.9865; 0.8343 0.9051 0.2704; 0.6768 0.4980 0.4869; 0.8316 0.7366 0.4978; 0.6779 0.6544 0.7360", "Ca": "0.9962 0.1614 0.2365; 0.1544 0.4043 0.2371; 0.9879 0.4916 0.9738; 0.1528 0.7591 0.9822; 0.1630 0.9295 0.2372; 0.1450 0.7521 0.4850; 0.1652 0.9343 0.7311; 0.3423 0.0178 0.9872; 0.5156 0.2579 0.9868; 0.3488 0.0212 0.4833; 0.3322 0.1971 0.7301; 0.5192 0.4267 0.7308; 0.3266 0.4833 0.9852; 0.5022 0.7453 0.9677; 0.3282 0.6636 0.2366; 0.3280 0.4793 0.4843; 0.5072 0.7516 0.5019; 0.3160 0.6527 0.7330; 0.6851 0.9985 0.9836; 0.6669 0.1588 0.2469; 0.8236 0.4188 0.2410; 0.8376 0.7502 0.9820; 0.6689 0.6673 0.2388; 0.8409 0.9166 0.7224", "O": "0.9778 0.9916 0.2494; 0.1780 0.2301 0.2465; 0.9939 0.1711 0.4810; 0.1388 0.4074 0.4804; 0.9972 0.0240 0.7075; 0.1414 0.2549 0.7190; 0.9956 0.1686 0.9778; 0.1515 0.3931 0.9864; 0.9942 0.5145 0.2315; 0.1467 0.7510 0.2330; 0.9807 0.6509 0.4988; 0.1637 0.9349 0.4795; 0.9957 0.4928 0.7275; 0.1438 0.7546 0.7292; 0.9986 0.6594 0.9629; 0.1572 0.9418 0.9835; 0.3652 0.0151 0.2332; 0.4980 0.2592 0.2401; 0.3404 0.2005 0.4854; 0.5208 0.4126 0.4881; 0.3440 0.0203 0.7301; 0.5263 0.2512 0.7353; 0.3245 0.1922 0.9816; 0.5161 0.4292 0.9793; 0.3382 0.4833 0.2359; 0.4959 0.7682 0.2367; 0.3238 0.6606 0.4834; 0.5199 0.9275 0.5200; 0.3132 0.4728 0.7322; 0.5103 0.7061 0.7336; 0.3219 0.6616 0.9830; 0.5073 0.9195 0.9466; 0.6716 0.9789 0.2403; 0.8317 0.2506 0.2440; 0.6707 0.1653 0.4884; 0.8329 0.4117 0.4860; 0.6744 0.0188 0.7313; 0.8341 0.2542 0.7224; 0.6876 0.1694 0.9910; 0.8143 0.4028 0.9788; 0.6481 0.4959 0.2455; 0.8484 0.7524 0.2361; 0.6800 0.6564 0.4809; 0.8296 0.9089 0.4814; 0.6970 0.5031 0.7228; 0.8300 0.7371 0.7271; 0.6734 0.6496 0.9897; 0.8617 0.9214 0.9572"}}, "notes_on_the_results": {"doubts": ["In r²SCAN, the reversed state of the route by the layered hexagonal structure had 1 of its 24 columns turn back. It ended with a mean buckling of 0.26 Å the reversed way, 6 columns flat, and its atoms 0.21 Å rms sideways from their sites.", "In PBEsol, the reversed state of the route by the layered hexagonal structure had 1 of its 24 columns turn back. It ended with a mean buckling of 0.27 Å the reversed way, 6 columns flat, and its atoms 0.20 Å rms sideways from their sites."]}, "run_times": ["one route's r²SCAN+rVV10 relaxations and elastic bands in our DFT code, with starts and steps from PET-MAD (96 atoms): 1,041 s on 8 vCPUs (AMD EPYC).", "a search for paths with PET-MAD, and its r²SCAN+rVV10 saddles in our DFT code, 2 runs (96 atoms): 2,113 to 4,219 s each on 16 vCPUs (AMD EPYC, Intel Xeon).", "r²SCAN+rVV10 single points in our DFT code, with a search for lower electronic states and Bader charges (96 atoms): 826 s on 8 vCPUs (AMD EPYC).", "the phases, bands and saddle relaxed again in r²SCAN, in our DFT code, with steps from PET-MAD (96 atoms): 267 s on 8 vCPUs (AMD EPYC).", "r²SCAN single points in our DFT code, with a search for lower electronic states (96 atoms): 160 s on 8 vCPUs (AMD EPYC).", "the phases, bands and saddle relaxed again in PBEsol, in our DFT code, with steps from PET-MAD (96 atoms): 287 s on 8 vCPUs (AMD EPYC).", "PBEsol single points in our DFT code, with a search for lower electronic states (96 atoms): 202 s on 8 vCPUs (Intel Xeon).", "the phases, bands and saddle relaxed again in LDA, in our DFT code, with steps from PET-MAD (96 atoms): 534 s on 8 vCPUs (AMD EPYC).", "LDA single points in our DFT code, with a search for lower electronic states (96 atoms): 152 s on 8 vCPUs (AMD EPYC).", "HSE06 single points in our DFT code, with a search for lower electronic states (96 atoms): 42 s on one H100.", "r²SCAN+rVV10 single points in our DFT code, with a search for lower electronic states and Berry phases (96 atoms): 204 s on 8 vCPUs (AMD EPYC).", "LDA single points in our DFT code, with a search for lower electronic states and Berry phases (96 atoms): 239 s on 8 vCPUs (Intel Xeon)."]}